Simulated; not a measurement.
{"formula": "BaTi2F10", "space_group": "C2/c", "property": "point defect", "of": {"defect": "Ga on Ti's site"}, "method": {"name": "HSE06 supercell at one k-point, with the atoms held where r²SCAN left them after a search in PBEsol, and corrected for its size", "program": "VASP 6.6.1, with our DFT code for the band gap and the permittivities, and pydefect 0.10.1 for the correction"}, "notes": ["Charges from +1 to −1 were calculated, in a supercell of 78 atoms whose images lie 10.9 Å apart. There, at one mean-value k-point, away from Γ, VASP relaxed ten defect structures with PBEsol, and then, with r²SCAN, the best at each charge that the defect held. A relaxation stops, often at its first step in the second functional, once it is predicted to gain under 4 meV more in the first or 8 meV in the second, and that gain is counted. One that runs out of steps may have up to 50 meV left. The size correction (after Kumagai and Oba) uses a static permittivity of 9.0 to 12.4 by axis.", "This Ga has no valence electron left to give once the defect's charge is −1, so at +1 the further holes are on the host's atoms. Only the nearest neighbours are listed, so longer bonds may be left out.", "The remaining notes are on the crystal's structure and ground state.", "The gap of a halide in r²SCAN is typically 25 to 35% too narrow, by our tests."], "caution": "Some of these results are doubtful; see the notes after them.", "structure": {"cell": {"a": 6.016, "b": 14.763, "c": 8.387, "beta": 107.08}, "sites": [["Ba", "4e", 0, 0.0763, 0.25], ["Ti", "8f", 0.1936, 0.343, 0.1061], ["F", "4e", 0, 0.294, 0.25], ["F", "4e", 0, 0.8026, 0.25], ["F", "8f", 0.0814, 0.3607, 0.552], ["F", "8f", 0.1621, 0.208, 0.0757], ["F", "8f", 0.1835, 0.059, 0.9854], ["F", "8f", 0.2258, 0.4294, 0.2674]], "relaxed_in": "r²SCAN", "starting_structure": "a guess, made by putting other elements into another crystal's structure, and relaxing or resizing it with learned potentials"}, "values": {"host_band_gap_eV": 6.2, "stable_charges": [1, -1], "further_charges_may_be_stable": true, "transition_levels": [{"charges": "+1/-1", "above_valence_band_eV": 2.0, "below_conduction_band_eV": 4.2}]}, "ground_state": {"method": "r²SCAN", "program": "our DFT code", "energy_above_hull_meV_per_atom": 32, "magnetic_order": "none"}, "notes_on_the_results": {"notes": ["VASP then ran HSE06 on three of the defect's structures and on the perfect cell, with the atoms held. Those are the states that were stable in r²SCAN or might become so, and the hybrid hasn't tested any other charge. The valence-band top is the perfect cell's highest level, moved by r²SCAN's step from its k-point to the true top, and the gap of 6.2 eV is HSE06's by our DFT code.", "As the Fermi level rises through the gap, the defect's charge goes from +1 to −1. (+1/−1) lies 2.00 eV above the valence-band top and 4.20 eV below the conduction-band bottom. It takes more than one electron at once, but there the charge 0 lies 0.03 eV higher, so near that a negative U isn't shown.", "Counting from the valence-band top, the study from r²SCAN's energies, in the same gap, has (+1/0) at 1.84 eV; (0/−1) at 2.15 eV.", "At a charge of −1, it has 6 F at 1.83 to 2.08 Å, where Ti had 7 F at 1.81 to 2.10 Å (of which 1 F is now 2.39 Å away). At a charge of +1, it has 6 F at 1.79 to 1.99 Å, where Ti had 7 F at 1.81 to 2.10 Å (of which 1 F is now 2.65 Å away), and lies 0.3 Å off the site, and one F atom has moved 1.9 Å off its site, and two F have formed a bond of 1.52 Å.", "At a charge of +1, HSE06 leaves a force of 2.1 eV/Å, net of any in the perfect cell, on an atom, so that state might gain up to some tenths of an eV by relaxing.", "HSE06 often makes so wide a gap too narrow, by a few tenths of an eV or, in the widest, by over 2 eV, so levels may lie further from one edge or both than is given, and one just inside the true gap may be missed."], "on_the_method": {"known_error": "Only two deep acceptors' levels were checked, which were 0.06 and 0.13 eV deeper than measured."}}, "run_times": {"this_property": ["Our DFT code, r²SCAN single point (26 atoms, 40 k-points): 16 s on 4 vCPUs (Intel Xeon).", "Our DFT code, HSE06 single point with band energies (26 atoms, 20 k-points, bands at 2 k-points): 2.2 min on 16 vCPUs (Intel Xeon).", "Our DFT code, r²SCAN single point with band energies (26 atoms, 60 k-points, bands at 4 k-points): 6 s on 16 vCPUs (AMD EPYC).", "Our DFT code, r²SCAN DFPT Γ-point phonons, permittivity and Born charges with their ground state (26 atoms, 40 k-points, further k-points of its own for the field's response): 66 s on 16 vCPUs (AMD EPYC).", "pydefect, finite-size charge corrections, 11 runs: 2 to 4 s each on 4 vCPUs (Intel Xeon), summing to 25 s.", "Its runs, timed or not, include those on the perfect crystal, and the semilocal search for the defect's structures."]}}